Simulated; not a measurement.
{"formula": "TiPd", "space_group": "Pmma", "property": "relaxed structure and formation energy", "method": {"name": "r²SCAN", "program": "dft", "known_error": "On alloys and other crystals with few anions or none in our tests, it missed measured formation enthalpies by 0.05 eV per atom and volumes by 1.5% on average."}, "notes": ["A learned potential took the relaxation's first steps, and DFT finished it. No distortion of lower symmetry was looked for, except any that an order of spins or orbitals brings, so the crystal may be unstable against one.", "The hull is built from a list of measured and predicted phases of these elements, in the same method. Most of those were relaxed by a learned potential and then loosely by DFT, which in a few left the potential's cell as it was.", "In our tests the cohesive energies of 22 transition metals missed by 0.4 eV per atom on average, and a compound carries its elements' errors in proportion.", "The states at the Fermi level are averaged over about 0.1 eV.", "A real form can lie above another if it is made at high pressure or temperature. DFT can also misrank two forms, as r²SCAN puts rutile above anatase, and hcp Co above bcc."], "caution": "Some of these results are doubtful; see the notes after them.", "structure": {"cell": {"a": 4.505, "b": 2.838, "c": 4.86}, "sites": [["Ti", "2e", 0.25, 0, 0.193], ["Pd", "2f", 0.25, 0.5, 0.6823]], "relaxed_in": "r²SCAN", "before_relaxation": {"source": "a calculated one from the Materials Project", "space_group": "Pm-3m", "cell": {"a": 3.176}, "sites": [["Ti", "1a", 0, 0, 0], ["Pd", "1b", 0.5, 0.5, 0.5]]}}, "values": {"formation_energy_eV_per_atom": -0.55, "energy_above_hull_meV_per_atom": 6, "cohesive_energy_eV_per_atom": 4.94, "band_gap_eV": 0.0, "states_at_fermi_level_per_eV_per_atom": 0.91, "unenhanced_sommerfeld_coefficient_mJ_per_K2_per_mol_of_atoms": 2.15, "density_g_per_cm3": 8.25, "volume_Å3_per_atom": 15.53, "magnetic_order": "antiferromagnetic", "kind_of_order_is_decided_in_this_method": false, "net_moment_μB_per_formula_unit": 0.0, "dimensions_of_bonding": 3, "is_polar": false, "nearest_neighbours_Å": {"Ti–Pd": 2.73}, "neighbours": {"Ti": "8 Pd (4 at 2.73, 2 at 2.77 and 2 at 2.86 Å) and 4 Ti (2 at 2.84 and 2 at 2.93 Å) [anticuboctahedron]", "Pd": "8 Ti (4 at 2.73, 2 at 2.77 and 2 at 2.86 Å) and 4 Pd (2 at 2.84 and 2 at 2.87 Å) [anticuboctahedron]"}, "lowest_mixture_of_other_formulas": [{"formula": "Ti2Pd3", "space_group": "Cmcm", "share_of_atoms": 0.625, "formation_energy_eV_per_atom": -0.616, "structure_is_from": "the Materials Project"}, {"formula": "Ti2Pd", "space_group": "I4/mmm", "share_of_atoms": 0.375, "formation_energy_eV_per_atom": -0.453, "structure_is_from": "the Materials Project"}], "energy_above_that_mixture_meV_per_atom": 5}, "measured": ["Measured on TiPd (Pm-3m): volume 16.08 Å³/atom (diffraction)."], "notes_on_the_results": {"notes": ["The crystal's relaxation began in space group Pm-3m with 2 atoms in the primitive cell, and didn't keep that symmetry.", "The formation energy is relative to ω-Ti (lower in r²SCAN than its usual form) and fcc Pd (ferromagnetic in r²SCAN, unlike the real metal; the moments lower it by about 10 meV per atom).", "The crystal lies 6 meV per atom above another structure of this formula, one built by analogy in space group P31m. That structure has a formation energy of −0.555 eV per atom and 15.6 Å³ per atom, and is listed with 18 atoms in its primitive cell. On its own mesh of k-points, that structure's gap is zero in r²SCAN (a full calculation may find another magnetic order).", "The relaxed crystal is itself among the listed phases, one from the Materials Project, and the Materials Project or the COD lists a sample in that entry's space group, which needn't be the relaxed crystal's.", "The magnetic order is undecided, since the lowest states are too close to rank with confidence. DFT often gives a metal weak moments that the real one lacks, so this one's may not be real.", "Against the structure on which the magnetic orders were first compared, the lowest one's relaxation strains the crystal by up to 10.8% and shifts atoms by up to 0.30 Å."]}, "run_times": {"relaxation_and_ground_state": ["r²SCAN single point, 10 runs: from 1 s (2 atoms, 13×13×13 k-mesh, light settings) to 44 s (4 atoms, 1,024 k-points, spin-polarised, light settings) on 4 vCPUs, summing to 2.4 min.", "r²SCAN single point, 2 runs (8 atoms, 1,728 k-points, spin-polarised): 40 to 44 s each on 16 vCPUs (AMD EPYC).", "r²SCAN relaxation, 6 runs: from 9 s (2 atoms, 2,916 k-points, spin-polarised, 4 steps) to 65 s (4 atoms, 576 k-points, spin-polarised, 13 steps) on 4 vCPUs, summing to 2.5 min.", "r²SCAN relaxation, 3 runs (spin-polarised): from 19 s (8 atoms, 300 k-points, 5 steps) to 2.5 min (8 atoms, 288 k-points, 12 steps) on 16 vCPUs (AMD EPYC), summing to 3.4 min.", "r²SCAN single point with band energies (8 atoms, 1,728 k-points, bands at 318 k-points, spin-polarised): 39 s on 16 vCPUs (AMD EPYC).", "Together these used 1.8 vCPU-hours."]}}